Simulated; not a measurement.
{"formula": "Mg5Rh2Pt", "space_group": "Pbam", "property": "optical response and colour of a metal", "method": {"name": "r²SCAN", "program": "dft", "known_error": "In our tests on 21 metals, its reflectance near 633 nm missed the measured one by 4 percentage points in the median, but by 19 to 28 in copper, TiN and AuAl₂, and in an earlier test by 38 in VN."}, "notes": ["The spectrum is that of independent particles, without local fields or spin–orbit coupling. The free electrons' damping isn't calculated, but taken as 0.1 eV. The transitions between bands are smeared by 0.1 eV, and their lifetimes, which would smooth peaks and dips, are left out.", "A reflectance is a flat surface's at normal incidence, and the colour is that of its mirror reflection in daylight. They and ε are means over polarisations. The film is free-standing and has that mean ε, and the sunlight is AM1.5G. The sphere is far smaller than the wavelength, and a value for a range is a mean over photon energy.", "The lowest plasmon is taken as the first energy at which ε₁ rises through zero with an ε₂ under 2, or under 5 if that zero is sharp. The strongest peak of energy loss can lie far higher. Over 8 eV ε₁ often grazes zero, so the plasmon can be many eV wide, and another zero could have counted. Its energy hasn't been tested against measurement."], "values": {"unscreened_plasma_energy_of_free_electrons_eV": 3.74, "least_unscreened_plasma_energy_over_polarisations_eV": 3.45, "polarisation_of_plasmon_and_onset": "along b", "lowest_plasmon_eV": 13.64, "interband_onset_eV": null, "reflectance_percent": {"450 nm": 56, "550 nm": 54, "633 nm": 55, "650 nm": 55}, "permittivity_at_633_nm": {"ε1": -2.6, "ε2": 18}, "interband_ε2": {"0.5 eV": 75, "0.75 eV": 48, "1 eV": 36, "1.25 eV": 27, "1.5 eV": 20, "2 eV": 17, "3 eV": 11, "5 eV": 4.2}, "plasmonic_quality_−ε1/ε2_at_633_nm": 0.15, "colour_CIELAB": {"L*": 79, "a*": 1, "b*": -1, "C*": 1}, "sunlight_absorbed_by_an_opaque_piece_percent": 38, "daylight_through_a_10_nm_film_percent": 26, "width_of_hyperbolic_range_eV": 0.0, "absorption_of_a_small_sphere_in_water_um2_per_um3": {"400 to 700 nm": 18, "700 to 1350 nm": 5.9}, "mean_interband_ε2_from_800_to_2500_nm": 38}, "structure": {"cell": {"a": 5.51, "b": 10.777, "c": 4.365}, "sites": [["Mg", "2a", 0, 0, 0], ["Mg", "4g", 0.1141, 0.2648, 0], ["Mg", "4h", 0.174, 0.608, 0.5], ["Rh", "4h", 0.1656, 0.8632, 0.5], ["Pt", "2c", 0, 0.5, 0]], "relaxed_in": "r²SCAN", "starting_structure": "a calculated one from the Alexandria database"}, "ground_state": {"method": "r²SCAN", "program": "dft", "energy_above_hull_meV_per_atom": 39, "magnetic_order": "none"}, "notes_on_the_results": {"notes": ["The free electrons' plasma energy is 3.74 eV (3.5 along a, 3.9 along b and 3.8 along c). The plasmon is given for light polarised along b, where the crystal conducts best. That polarisation's ε₁ first rises through zero at 7.70 eV, but with an ε₂ of 2.6 that is too damped to count as a plasmon. With such a loss a zero counts only if its width is under a fifth of its energy, and this one's width is 4.75 eV. The lowest zero that is sharp, or has little loss, is the plasmon at 13.64 eV.", "For light polarised along b, the ε₂ of the transitions between bands is already over 1 at 0.3 eV, the lowest energy that is looked at, so no onset is given. A clear window, in which it stays under 1 just above the plasmon, is looked for only where the plasmon lies under 5 eV.", "The absorption of a small sphere of it in water has no strong, clear peak between 0.5 and 5 eV, but rises to 122 μm² per μm³ by 5 eV. The sphere's plasmon needs ε₁ near −3.5 and a small ε₂.", "From 7.70 eV to 8 eV, the highest that is looked at, ε₁ is negative for one polarisation and positive for another. But to count as hyperbolic it has to be larger in size than ε₂ in both, and no such range is 0.05 eV wide. Within that stretch it comes nearest at 7.82 eV, where ε is 0.13 + 2.4i along a, 0.09 + 2.6i along b and −0.14 + 2.5i along c."]}, "run_times": {"this_property": ["r²SCAN single point with independent-particle optics (16 atoms, 240 k-points, 120-point k-mesh for the optics, 212 bands, k·p interpolation between the k-points): 2.2 min on 4 vCPUs (Intel Xeon)."]}}